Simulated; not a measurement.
{"formula": "Cs2RbInSb2", "space_group": "Ibam", "property": "Bader charges", "method": {"name": "r²SCAN+rVV10, with Bader's analysis of the density", "program": "our DFT code", "known_error": "In our tests on over 100 crystals, our DFT code's and VASP's mean charges of an element differed by 0.01 e in the median, and by about 0.3 e at most, in perchlorates, where our DFT code's match a calculation with all the electrons."}, "notes": ["A Bader charge is not an oxidation state: in a salt it's usually smaller, and in an alloy it also counts how the atoms share the space.", "Our own script averages the atoms' charges, and gives any maximum of the density on a bond between two like atoms of a non-metal or metalloid to those atoms.", "The values leave out spin–orbit coupling.", "The remaining notes are on the crystal's structure and ground state.", "Without spin–orbit coupling, a narrow gap in r²SCAN+rVV10 of a compound of Sb, Te, Hg or Tl can be too wide as well as too narrow."], "structure": {"cell": {"a": 8.365, "b": 16.575, "c": 7.602}, "sites": [["Cs", "8j", 0.2383, 0.3291, 0], ["Rb", "4a", 0, 0, 0.25], ["In", "4b", 0.5, 0, 0.25], ["Sb", "8j", 0.1872, 0.5955, 0]], "relaxed_in": "r²SCAN+rVV10", "starting_structure": "a calculated one from the Alexandria database"}, "values": {"mean_charges_e": {"Cs": 0.7, "Rb": 0.7, "In": 0.4, "Sb": -1.25}, "mean_basin_volumes_Å3": {"Cs": 44.7, "Rb": 29.9, "In": 25.9, "Sb": 56.6}}, "ground_state": {"method": "r²SCAN+rVV10", "program": "our DFT code", "energy_above_hull_meV_per_atom": 0, "magnetic_order": "none"}, "run_times": {"this_property": ["Our DFT code, r²SCAN+rVV10 single point with Bader charges (12 atoms, 75 k-points): 62 s on 4 vCPUs (Intel Xeon)."]}}